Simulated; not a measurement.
{"formula": "Ag3PO4", "space_group": "C2/c", "property": "electronic permittivity and Born charges", "method": {"name": "HSE06 perturbation theory, with the ions held, on the structure from r²SCAN", "program": "dft", "known_error": "In our tests of HSE06 on 19 crystals without moments, the electronic permittivity was typically 2% from the measured one, and at worst 35% too low."}, "notes": ["The indices and the reflectance, at normal incidence, hold well below the gap and above the vibrations, and the polarisability is by Clausius and Mossotti's relation. A single permittivity is a mean over directions, and the single index and the reflectance follow from the mean electronic permittivity. The principal indices are listed lowest first, and the birefringence is their spread.", "Tensors have x along a and y in the plane of a and b, and a Born tensor is that of the atom at its site's listed position, with a row for each direction of the field. An element's sites are numbered in the structure's order.", "The structure's stability wasn't tested in HSE06.", "The remaining notes are on the crystal's structure and ground state.", "r²SCAN puts Cu's and Ag's filled d levels too high, so such a compound's gap is typically 0.8 to 1.5 eV too narrow, and can close."], "caution": "Some of these results are doubtful; see the notes after them.", "structure": {"cell": {"a": 9.996, "b": 4.942, "c": 9.988, "beta": 116.16}, "sites": [["Ag", "4a", 0, 0, 0], ["Ag", "8f", 0.2369, 0.447, 0.0955], ["P", "4e", 0, 0.5084, 0.25], ["O", "8f", 0.084, 0.3278, 0.389], ["O", "8f", 0.1124, 0.312, 0.7224]], "relaxed_in": "r²SCAN", "starting_structure": "a guess, made by putting other elements into another crystal's structure, and relaxing or resizing it with learned potentials"}, "values": {"electronic_permittivity": 3.84, "refractive_index": 1.96, "principal_refractive_indices": [1.952, 1.952, 1.971], "birefringence": 0.019, "reflectance_below_the_gap": 0.105, "electronic_polarisability_Å3_per_formula_unit": 12.8, "electronic_permittivity_tensor": [[3.87, 0, -0.03], [0, 3.81, 0], [-0.03, 0, 3.82]], "born_charges_e": [{"site": "Ag1", "mean": 1.4, "tensor": [[1.15, -0.26, -0.24], [-0.35, 1.61, -0.14], [-0.24, -0.09, 1.45]]}, {"site": "Ag2", "mean": 1.27, "tensor": [[1.2, -0.22, 0.12], [-0.1, 1.23, -0.33], [0.12, -0.25, 1.4]]}, {"site": "P", "mean": 3.35, "tensor": [[3.46, 0, -0.06], [0, 2.98, 0], [0.46, 0, 3.62]]}, {"site": "O1", "mean": -1.82, "tensor": [[-1.41, 0.02, -0.19], [0.08, -1.9, 0.37], [-0.24, 0.72, -2.15]]}, {"site": "O2", "mean": -1.83, "tensor": [[-2.09, 0.45, 0.22], [0.47, -1.63, -0.1], [0.01, 0.17, -1.78]]}]}, "measured": ["Measured on Ag3PO4 (P-43n): refractive index 1.975 (powder, at 589 nm, grain immersion in index oils).", "Measured on Ag3PO4 (cubic H2_1, P-43n): refractive index 1.975 (at 589 nm)."], "ground_state": {"method": "r²SCAN", "program": "dft", "energy_above_hull_meV_per_atom": 0, "magnetic_order": "none"}, "notes_on_the_results": {"notes": ["Where the gap without exact exchange is narrow or closed, as it is here, HSE06's electronic permittivity can be far off."]}, "run_times": {"this_property": ["HSE06 single point (16 atoms, 50 k-points): 28 s on 16 vCPUs (AMD EPYC).", "HSE06 DFPT permittivity and Born charges with their ground state (16 atoms, 50 k-points, 144-point k-mesh for the field's response in a reduced basis, 18-point k-mesh for the exact exchange in that response): 42 min on 32 vCPUs (AMD EPYC).", "Together these used 22 vCPU-hours."]}}